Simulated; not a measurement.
{"material": "amorphous InGaZnO₄", "defect": "H in place of O", "method": "These results are calculated by density functional theory, in the hybrid HSE06 unless a key names another functional. The film is modelled by 6 periodic cells, with no surface, which were chosen from 8 for a low energy and a wide gap. First the learned potential PET-MAD-S 1.6 quenched them from the melt at about 60 K/ps, with springs to keep hot anions from pairing. r²SCAN then aged each by keeping whichever of over 100 local disturbances lowered it, and r²SCAN+rVV10 relaxed it to zero stress. Plain r²SCAN then relaxed its atoms once more. Each site is a random O atom of a cell. The film only relaxes about the defect, and isn't melted or annealed with it, so an impurity that was there during growth may be bonded otherwise. Our plane-wave PAW DFT code relaxed each charge at fixed volume and spin, first in r²SCAN (500 eV) from distorted starts and from the neighbouring charges' structures, and then in HSE06 (450 eV) from the best of those, at the k-point (¼, ¼, ¼), with Γ too for the band edges. Spin–orbit coupling and zero-point motion are left out. Charged cells have Kumagai and Oba's correction, and vertical levels that of Gake et al., both in our own code, with the film's dielectric constants from perturbation theory in r²SCAN, at Γ in one to three of its cells.", "known_error": "In our tests, mostly on vacancies, H and main-group guests in oxides and nitrides, a site's thermodynamic level in HSE06 moved by 0.05 eV in VASP at the same structures (root mean square), by 0.2 in a cell four times as large, and by 0.2 with 60% more starts, which moved a mean of six sites by 0.1. Most hardly moved, and a few by 1 eV or more. Those starts moved HSE06's vertical levels by 0.4 eV, and formation energies in both HSE06 and r²SCAN by 0.2, apart from two sites in Si₃N₄. Where we compared them, HSE06's gaps of such cells lay from about 1.5 eV under measured ones (SiO₂ and AlN) to about 1 over (Nb₂O₅), so whether a level near an edge is in a real film's gap isn't settled.", "check_against_measurements": "In HSE06, eleven vertical levels in amorphous oxides were 0.9 eV from measured absorption, photoemission and detrapping energies (root mean square), which misses our bar of 0.6, though an absorption also has the attraction that these leave out. The error in a change was 1.2 eV, against 2.1 for predicting none. HSE06's thermodynamic levels in two silicate glasses failed against redox potentials in melts: under 80% of pairs were in order, and changes were worse than predicting none. A melt compensates each charge and these cells don't, and the errors follow the defect's charge, by about 1 eV for each unit.", "definitions": "A level is the Fermi level at which two relaxed charges are equal in energy, whatever barrier lies between them. A vertical level keeps the atoms of its first charge, and has no attraction between electron and hole. Each method's edges are its own highest filled and lowest empty levels of the same cell with nothing added. They can be tail states, and they and the film's own traps can lie on the miscoordinated atoms that a fast quench leaves. U is the level at which a charge gains an electron less that at which it loses one. It is given only at sites where every carrier is on or beside the defect, so its mean needn't be the difference of the mean levels. A carrier counts as spread if under about half of it lies in a sphere of 15 atoms' volume. So small a cell can't hold a shallow, hydrogen-like state. A state with no unpaired electron is spin-restricted. Each method has its own state of each charge, which is the lowest that it found, except that one with a spread carrier has to be 0.7 eV lower to count, and one with a carrier trapped elsewhere 0.5 eV. Charges that weren't tried can be lower, as the film itself can trap further carriers. A bond is any contact within 0.45 Å of the covalent radii's sum that no third atom bridges at over 80°. Formation energies have the Fermi level at the method's own valence edge, and exchange atoms with H₂ molecules and O₂ molecules. They leave out what the glass itself gained, where undoing the defect shows a gain. An atom's spin or share is that in its Voronoi cell.", "charges_tried": ["+1", "0", "−1"], "site": "2 of 6", "place_angstrom": [5.98, 2.78, 8.81], "bonds_of_the_O_that_was_there_in_r2scan": "Ga at 1.91, In at 2.13, Zn at 2.23, In at 2.29 Å", "the_host_cells_atoms_by_number_of_bonds_in_r2scan": {"Ga": {"4": 6, "5": 8, "6": 1}, "In": {"5": 10, "6": 5}, "O": {"3": 24, "4": 36}, "Zn": {"4": 9, "5": 6}}, "structure_before_relaxing_made_from_the_r2scan_host": {"lattice_angstrom": [[10.762, 0.066, 0.097], [0.063, 10.805, 0.177], [0.095, 0.18, 10.939]], "positions_angstrom": {"Ga1": [2.59, 1.94, 9.95], "Ga2": [9.46, 5.18, 1.3], "Ga3": [8.39, 5.13, 3.94], "Ga4": [1.26, 4.55, 8.1], "Ga5": [6.29, 9.72, 11.12], "Ga6": [4.01, 0.73, 1.12], "Ga7": [6.74, 2.55, 2.58], "Ga8": [10.68, 6.8, 5.81], "Ga9": [8.2, 8.57, 4.91], "Ga10": [0.87, 7.82, 10.65], "Ga11": [3.27, 10.95, 4.59], "Ga12": [10.82, 9.31, 8.26], "Ga13": [5.03, 8.96, 6.16], "Ga14": [10.84, 10.17, 5.41], "Ga15": [7.65, 3.0, 7.92], "In16": [9.28, 6.02, 9.02], "In17": [0.11, 2.49, 3.29], "In18": [4.53, 4.32, 8.61], "In19": [1.58, 4.73, 0.12], "In20": [3.79, 6.86, 1.08], "In21": [5.02, 1.25, 7.4], "In22": [2.47, 7.81, 7.76], "In23": [6.45, 4.66, 0.59], "In24": [7.12, 6.26, 6.6], "In25": [5.58, 7.35, 9.18], "In26": [9.94, 1.98, 0.24], "In27": [10.5, 1.49, 8.12], "In28": [7.66, 9.73, 8.04], "In29": [9.11, 10.71, 2.88], "In30": [1.54, -0.77, 1.87], "O31": [0.79, 1.58, 9.8], "O32": [6.65, 2.2, 6.33], "O33": [8.01, 4.81, 7.81], "O34": [10.56, 5.55, 7.14], "O35": [3.7, 5.92, 4.23], "O36": [1.93, 3.27, 3.97], "O37": [2.5, 5.78, 7.56], "O38": [8.74, 2.41, 9.47], "O39": [5.19, 3.3, 3.35], "O40": [0.21, 6.23, 1.0], "O41": [3.24, 0.99, 2.78], "O42": [0.17, 4.73, 9.59], "O43": [0.91, 6.65, 4.17], "O44": [9.47, 10.35, 9.03], "O45": [1.7, 10.01, 4.28], "O46": [2.45, 6.85, 10.43], "O47": [6.78, 5.02, 4.88], "O48": [5.78, 6.3, 1.88], "O49": [10.55, 3.63, 1.44], "O50": [3.52, 1.16, 5.84], "O51": [9.92, 0.97, 4.46], "O52": [4.34, 8.73, 8.19], "O53": [4.11, 3.74, 6.53], "O54": [4.89, 8.53, 10.82], "O55": [5.25, 6.01, 7.52], "O56": [10.02, 9.07, 4.0], "O57": [6.51, 7.97, 5.59], "O58": [0.98, 3.03, 7.03], "O59": [4.65, 9.75, 4.46], "O60": [8.87, 6.41, 2.65], "O61": [7.66, 8.47, 0.38], "O62": [3.41, 2.37, 0.53], "O63": [7.3, 1.08, 3.52], "O64": [8.87, 6.82, 5.34], "O65": [8.54, 0.46, 0.73], "O66": [9.07, 2.29, 6.86], "O67": [7.85, 4.05, 2.41], "O68": [2.81, 10.54, 0.41], "O69": [7.53, 7.61, 8.38], "O70": [5.66, 10.69, 1.51], "O71": [9.84, 4.11, 4.41], "O72": [6.04, 10.35, 6.89], "O73": [6.3, 2.59, 0.79], "O74": [10.92, 0.94, 1.97], "O75": [0.5, 8.24, 6.59], "O76": [1.64, 9.1, 9.21], "O77": [10.29, 7.79, 9.43], "O78": [2.63, 3.78, 9.35], "O79": [3.59, 0.92, 8.82], "O80": [8.37, 5.52, 10.86], "O81": [0.57, 10.71, 7.01], "O82": [2.87, 4.91, 1.76], "O83": [3.44, 7.96, 5.93], "O84": [5.09, 5.59, 10.27], "O85": [6.61, 10.75, 9.64], "O86": [8.71, 9.92, 6.14], "O87": [10.83, 8.96, 1.07], "O88": [7.55, 9.1, 3.23], "O89": [2.63, 8.15, 2.28], "Zn90": [9.31, 9.74, 10.92], "Zn91": [3.38, 3.04, 2.48], "Zn92": [2.5, 2.79, 5.85], "Zn93": [7.36, 7.53, 2.01], "Zn94": [2.01, 5.19, 3.55], "Zn95": [7.1, 1.61, 10.35], "Zn96": [2.75, 7.88, 4.16], "Zn97": [6.07, 10.35, 3.41], "Zn98": [5.56, 3.35, 5.28], "Zn99": [5.35, 5.39, 3.52], "Zn100": [10.04, 3.86, 6.28], "Zn101": [10.63, 7.55, 2.73], "Zn102": [8.13, 1.13, 5.47], "Zn103": [3.49, 9.87, 9.66], "Zn104": [3.84, 5.79, 6.11], "H105": [5.98, 2.78, 8.81]}}, "gap_in_hse06_ev": 2.61, "gap_in_r2scan_ev": 1.39, "levels": [{"charges": "+1/0", "above_valence_edge_in_hse06_ev": null, "below_conduction_edge_in_hse06_ev": null, "notes_on_hse06": ["Here there is no value, as a carrier is spread over the cell at charge 0."]}, {"charges": "0/−1", "above_valence_edge_in_hse06_ev": null, "below_conduction_edge_in_hse06_ev": null, "notes_on_hse06": ["Here there is no value, as a carrier is spread over the cell at charge 0 and −1."]}], "states_in_hse06": [{"charge": "+1", "unpaired_electrons": 0, "lowest_of_the_charges_tried_at_fermi_levels": "throughout the gap", "formation_energy_in_hse06_ev": 0.62, "formation_energy_in_r2scan_ev": 1.78, "correction_included_in_hse06_ev": 0.09, "bonds_of_the_added_H": "In at 1.85 Å", "unpaired_electrons_tried_in_either_method": [0], "starts": {"HSE06": 1, "r²SCAN": 6}, "largest_force_ev_per_angstrom": 0.016, "relaxed_positions_of_atoms_that_moved_over_0.15_angstrom": {"In21": [4.88, 1.11, 7.3], "O32": [6.59, 2.21, 6.69], "Zn95": [7.2, 1.5, 10.57], "Zn98": [5.65, 3.38, 5.4], "H105": [5.9, 3.16, 8.97]}}, {"charge": "0", "unpaired_electrons": 1, "carriers": "some spread over the cell", "bonds_of_the_added_H": "In at 1.83 Å", "atoms_with_most_spin": [{"atom": "In26", "spin": 0.03, "from_the_added_atom_angstrom": 4.9, "bonds": "O at 2.04, O at 2.11, O at 2.12, O at 2.23, O at 2.23 Å"}], "unpaired_electrons_tried_in_either_method": [1], "starts": {"HSE06": 3, "r²SCAN": 10}, "largest_force_ev_per_angstrom": 0.02, "relaxed_positions_of_atoms_that_moved_over_0.15_angstrom": {"In21": [4.89, 1.11, 7.32], "O32": [6.59, 2.22, 6.7], "Zn95": [7.2, 1.5, 10.57], "Zn98": [5.65, 3.38, 5.4], "H105": [5.84, 3.14, 8.99]}}, {"charge": "−1", "unpaired_electrons": 0, "carriers": "some spread over the cell", "bonds_of_the_added_H": "In at 1.81 Å", "other_minima": [{"uncorrected_energy_over_this_in_hse06_ev": 0.63, "unpaired_electrons": 2}], "unpaired_electrons_tried_in_either_method": [0, 2], "starts": {"HSE06": 3, "r²SCAN": 14}, "largest_force_ev_per_angstrom": 0.014, "relaxed_positions_of_atoms_that_moved_over_0.15_angstrom": {"In21": [4.9, 1.08, 7.34], "O32": [6.58, 2.22, 6.71], "Zn95": [7.2, 1.5, 10.57], "H105": [5.81, 3.16, 8.99]}}]}